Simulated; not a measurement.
{"formula": "MgSc3S4", "space_group": "I4/mmm", "property": "electric field gradients and quadrupole couplings", "method": {"name": "r²SCAN", "program": "dft", "known_error": "In our tests on 74 crystals, 83 quadrupole couplings of various elements lay typically 10% from the measured ones, and within 25% four times in five, though small ones can be far off."}, "notes": ["The gradients are for atoms at rest. Vzz is the tensor's principal value of largest size. A coupling is the size of eQVzz/h, for the isotope's tabulated quadrupole moment Q (Stone, IAEA, INDC(NDS)-0833, 2021). A site's number counts its element's sites in the structure's order."], "caution": "Some of these results are doubtful; see the notes after them.", "structure": {"cell": {"a": 5.211, "c": 10.418}, "sites": [["Mg", "2a", 0, 0, 0], ["Sc", "2b", 0, 0, 0.5], ["Sc", "4d", 0, 0.5, 0.25], ["S", "4c", 0, 0.5, 0], ["S", "4e", 0, 0, 0.2432]], "relaxed_in": "r²SCAN", "starting_structure": "a calculated one from the Alexandria database"}, "values": {"sites": {"Mg": {"Vzz_1e21_V_per_m2": -0.49, "asymmetry": 0.0, "isotope": "25Mg", "quadrupole_coupling_size_MHz": 2.38, "highest_NQR_line_MHz": 0.714}, "Sc1": {"Vzz_1e21_V_per_m2": -0.06, "asymmetry": 0.0, "Vzz_axis": "along c (towards a neighbouring S)", "isotope": "45Sc", "quadrupole_coupling_size_MHz": 0.335, "highest_NQR_line_MHz": 0.072}, "Sc2": {"Vzz_1e21_V_per_m2": 0.1, "asymmetry": 0.0, "Vzz_axis": "along c (towards a neighbouring S)", "isotope": "45Sc", "quadrupole_coupling_size_MHz": 0.542, "highest_NQR_line_MHz": 0.116}, "S1": {"Vzz_1e21_V_per_m2": 0.78, "asymmetry": 0.9, "isotope": "33S", "quadrupole_coupling_size_MHz": 1.31, "highest_NQR_line_MHz": 0.735}, "S2": {"Vzz_1e21_V_per_m2": 1.24, "asymmetry": 0.0, "isotope": "33S", "quadrupole_coupling_size_MHz": 2.08, "highest_NQR_line_MHz": 1.04}}}, "ground_state": {"method": "r²SCAN", "program": "dft", "energy_above_hull_meV_per_atom": 53, "magnetic_order": "none"}, "notes_on_the_results": {"notes": ["At Sc1, a coarser mesh of k-points changes the gradient by 48%.", "At Mg, S1 and S2, a coarser mesh of k-points may change the gradient by up to a quarter, or by 0.04 × 10²¹ V/m² where it is small.", "Where the asymmetry is near 1, Vzz's sign and axis say little."]}, "run_times": {"this_property": ["r²SCAN single point with electric field gradients (8 atoms, 3,200 k-points): 9 s on 16 vCPUs (AMD EPYC).", "r²SCAN single point with electric field gradients (8 atoms, 1,600 k-points): 15 s on 4 vCPUs (AMD EPYC).", "Together these used 3.4 vCPU-minutes."]}}